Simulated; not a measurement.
{"formula": "BaTiO3", "space_group": "P4mm", "property": "refractive index and optical absorption", "method": {"name": "r²SCAN by independent particles, moved to HSE06's gap, without excitons, local fields, phonons or spin–orbit coupling", "program": "dft", "known_error": "In our tests on 54 crystals with direct gaps over 1.2 eV, it missed the refractive index measured below the gap by 3% on average, while Abbe numbers were about a quarter too high, and absorption near the edge was often only half the measured."}, "notes": ["The onsets share the error of HSE06's gap. In our tests on 25 oxides of early transition metals to which it gave 2 to 4 eV, HSE06 missed the measured gap, mostly an edge of absorption, by 0.4 eV on average, and was usually too wide.", "The remaining notes are on the crystal's structure and ground state.", "The gap in r²SCAN is typically 20 to 30% too narrow, by our tests."], "structure": {"cell": {"a": 3.972, "c": 4.113}, "sites": [["Ba", "1a", 0, 0, 0], ["Ti", "1b", 0.5, 0.5, 0.4819], ["O", "1b", 0.5, 0.5, 0.0391], ["O", "2c", 0.5, 0, 0.5221]], "relaxed_in": "r²SCAN", "starting_structure": "a measured one from the Crystallography Open Database"}, "values": {"refractive_index_at_long_wavelengths": 2.23, "electronic_permittivity": 4.98, "refractive_index_at_589_nm": 2.31, "refractive_index_at_589_nm_by_polarisation": {"across c": 2.34, "along c": 2.26}, "birefringence_at_long_wavelengths": 0.051, "birefringence_at_589_nm": 0.074, "abbe_number": 20, "onset_of_direct_absorption_at_1_per_μm_eV": 3.77, "onset_above_band_gap_eV": 0.46, "onset_of_direct_absorption_at_10_per_μm_eV": 4.12, "direct_absorption_at_589_nm_per_μm": 0, "efficiency_of_an_ideal_solar_cell_0.5_μm_thick_by_direct_absorption_percent": 0.3}, "measured": ["Measured: electronic permittivity 5.76 (square of refractive index).", "Measured: electronic permittivity 5.8 (square of refractive index).", "Measured: electronic permittivity 5.8 (from n squared).", "Measured: refractive index 2.4 (average index).", "Measured: refractive index 2.46 (tetragonal, at 546 nm, in the basal plane).", "Measured: refractive index 2.42 (at 514 nm, along c).", "Measured: refractive index 2.4 (single crystal, at 633 nm, in the basal plane).", "Measured: refractive index 2.4 (average).", "Measured: refractive index 2.416 (tetragonal, in the basal plane).", "Measured: refractive index 2.365 (tetragonal, along c, 303 K, typical value).", "Measured: size of the birefringence 0.07 (single crystal).", "Measured: size of the birefringence 0.055 (tetragonal, single crystal, at 589 nm, 298 K)."], "ground_state": {"method": "r²SCAN", "program": "dft", "energy_above_hull_meV_per_atom": 0, "magnetic_order": "none"}, "notes_on_the_results": {"notes": ["Every transition is moved up by 1.07 eV, which makes the least direct gap 3.77 eV, as in HSE06. The band gap in HSE06 is 3.31 eV, and without phonons nothing is absorbed between the two.", "The transition across r²SCAN's least direct gap, at Γ, is allowed: its Kane energy 2|p|²/m is 1.9 eV, as a mean over polarisations (2.9 across c and 0.00 along c). That is summed over the 2 transitions within about 0.03 eV of the lowest.", "Some polarisation reaches 1 per μm at 3.77 eV, and at 4.30 eV all of them do, a spread of 0.53 eV. By axis, it is first reached at 3.77 eV across c and 4.30 eV along c.", "Up to 11 eV, the mean ε₂, smoothed, has peaks of 9.2 at 5.7 eV, 4.4 at 8.6 eV and 4.7 at 10.6 eV."]}, "run_times": {"this_property": ["HSE06 single point (5 atoms, 128 k-points): 6 s on 16 vCPUs (AMD EPYC).", "r²SCAN single point with independent-particle optics, 2 runs (5 atoms, 250 k-points): 7 s (1 k-point for the optics, 19 empty bands) and 88 s (26 empty bands) on 4 vCPUs (AMD EPYC).", "Together these used 7.9 vCPU-minutes."]}}